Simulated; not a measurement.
{"material": "P4/nmm ZrSiS(001) on P-6m2 NbN(10-10)", "family": "joints between two conductors", "design": {"substrate": "NbN P-6m2", "film": "ZrSiS", "fit": 1}, "method": "One abrupt interface between two stoichiometric slabs in vacuum, at 0 K, with the film strained to the substrate. Indices are on the axes of each space group's standard setting. Each crystal was relaxed beforehand in r²SCAN+rVV10 in VASP. The learned potential PET-MAD ranked its faces and endings, and with D3 chose the arrangement, and but for magnetic metals and some other magnets set the film's thinning and inner displacements and each slab's far face, which DFT holds as they are. r²SCAN+rVV10 in our DFT code (PAW, 480 eV, dipole correction) relaxed up to 6 Å on each side of the interface, and the same atoms of each slab alone, for up to three pairs of endings. The values are those of the pair with the highest work of separation less the cost of its two cuts, which is the potential's less what the bare slabs gain in DFT.", "check_against_measurements": {"summary": "The works were compared with published values for 30 pairs. The 6 pairs of solid elements, whose values rest on estimated surface energies, were 0.27 J/m² off (root mean square), but the 24 of a metal on a carbide, nitride or boride, mostly measured as liquid drops and then raised by 28% (the median by which the solid metals' calculated surface energies exceed their liquids' measured surface tensions), were 1.3 J/m² too high on average, and their differences hardly beat predicting none (1.15 against 1.26 J/m²). The work functions of 41 faces, nearly all of elements, were 0.31 eV off, and 0.11 eV too low on average. Works between other compounds, and the distance, are unchecked. About a fifth of the library was added after this comparison: most of its magnets, ordered alloys and semimetals, every crystal of over 24 atoms, and those with Pr, Nd or a noble gas.", "properties": {"work of separation": {"bar": "missed, with an error in a change of 1.18 J/m², against a bar of 0.45 and 1.44 for predicting no change", "least_change_taken_as_resolved": "1.45 J/m²"}, "contact potential": {"bar": "missed, with an error in a change of 0.41 eV, against a bar of 0.30 and 0.82 for predicting no change", "least_change_taken_as_resolved": "0.45 eV"}}}, "warnings": ["Nothing tests how far the two crystals would react in time, or whether this interface could be grown. Other faces, endings or oxygen contents can give very different values."], "caution": "Some of these results are doubtful; see the notes after them.", "substrate": {"formula": "NbN", "space_group": "P-6m2", "lattice_lengths_A": [2.948, 2.948, 2.873], "face": "(10-10)", "cells_in_the_ending": 1, "outer_planes_before_relaxing": "N, Nb at 0.9 Å, N at 2.6 Å", "on_the_relaxed_bare_face": "each element's outermost atom lies at a depth of 0.0 Å for N and 0.6 Å for Nb", "bare_work_function_eV": 5.58}, "film": {"formula": "ZrSiS", "space_group": "P4/nmm", "lattice_lengths_A": [3.544, 3.544, 8.116], "face": "(001)", "cells_in_the_ending": 1, "outer_planes_before_relaxing": "S, Zr at 0.9 Å", "on_the_relaxed_bare_face": "each element's outermost atom lies at a depth of 0.0 Å for S, 1.0 Å for Zr and 3.2 Å for Si", "note": "The lattice lengths are the unstrained crystal's, and the bare levels the strained film's.", "bare_work_function_eV": 4.79}, "fit": "9 cells of ZrSiS(001) on 13 of NbN(10-10), with [010] along [2-429], in 110.1 Å² and 238 atoms; the film is strained by +0.0% and −2.6% in the plane and +1.4% along its normal", "values": {"work_of_separation_J_per_m2": 0.44, "shortest_distance_across_A": 3.1, "contact_potential_eV": -0.79}, "standard_errors": {}, "definitions": {"work_of_separation_J_per_m2": "The energy to part the interface into two relaxed slabs, with the film still strained.", "shortest_distance_across_A": "The shortest distance between an atom of the substrate and one of the film.", "contact_potential_eV": "The film's work function less the substrate's, on the bare faces that join."}, "search": ["the learned potential PET-MAD, with D3's dispersion, relaxed 32 placings, and has a work of separation of 0.41 J/m² for this one", "NbN ends, before relaxing and in one cell of its face, in N, Nb at 0.9 Å, N at 2.6 Å", "ZrSiS ends, before relaxing and in one cell of its face, in S, Zr at 0.9 Å"], "other_endings": [], "bonding": "shortest distance across 3.10 Å (S–N, the film's atom first); contacts within 1.17 times their covalent radii and 0.7 Å of both atoms' shortest: none", "structure": {"cell_A": [[-8.618, -5.896, 0.0], [5.746, -8.844, 0.0], [0.0, 0.0, 43.2]], "symbols": "Nb N Nb N Nb N Nb N Nb N Nb N Nb N Nb N Nb N Nb N Nb N Nb N Nb N Nb N Nb N Nb N Nb N Nb N Nb N Nb N Nb N Nb N Nb N Nb N Nb N Nb N Nb N Nb N Nb N Nb N Nb N Nb N Nb N Nb N Nb N Nb N Nb N Nb N Nb N Nb N Nb N Nb N Nb N Nb N Nb N Nb N Nb N Nb N Nb N Nb N Nb N Nb N Nb N Nb N Nb N Nb N Nb N Nb N Nb N Nb N Nb N Nb N Nb N Nb N Nb N S Zr Si Si Zr S S Zr Si Si Zr S S Zr Si Si Zr S S Zr Si Si Zr S S Zr Si Si Zr S S Zr Si Si Zr S S Zr Si Si Zr S S Zr Si Si Zr S S Zr Si Si Zr S S Zr Si Si Zr S S Zr Si Si Zr S S Zr Si Si Zr S S Zr Si Si Zr S S Zr Si Si Zr S S Zr Si Si Zr S S Zr Si Si Zr S S Zr Si Si Zr S S Zr Si Si Zr S", "substrate_atoms": 130, "positions_from_the_learned_potential_A": [[-5.75, -5.9, 7.47], [-4.31, -7.37, 8.31], [-5.75, -7.37, 10.0], [-4.31, -8.85, 10.86], [-5.75, -5.9, 12.56], [-4.31, -7.37, 13.41], [-5.74, -7.37, 15.12], [-4.31, -8.84, 15.97], [-5.75, -8.84, 17.72], [-4.32, -7.38, 18.36], [-0.0, -11.79, 7.47], [-4.31, -4.43, 8.31], [-5.75, -4.42, 10.0], [-4.31, -5.9, 10.86], [0.0, -11.79, 12.56], [-4.31, -4.42, 13.41], [-5.74, -4.42, 15.13], [-4.31, -5.9, 15.97], [-5.75, -5.89, 17.72], [-4.31, -4.41, 18.34], [-2.87, -8.85, 7.47], [-1.44, -10.32, 8.31], [-2.87, -10.32, 10.0], [-1.44, -11.79, 10.86], [-2.87, -8.84, 12.56], [-1.44, -10.32, 13.41], [-2.87, -10.32, 15.12], [-1.44, -11.79, 15.97], [-2.87, -11.79, 17.72], [-1.45, -10.32, 18.34], [-2.87, -5.9, 7.47], [-1.44, -7.37, 8.31], [-2.87, -7.37, 10.0], [-1.44, -8.85, 10.86], [-2.87, -5.9, 12.56], [-1.44, -7.37, 13.41], [-2.87, -7.37, 15.12], [-1.44, -8.84, 15.97], [-2.88, -8.84, 17.74], [-1.43, -7.36, 18.34], [-2.87, -2.95, 7.47], [-1.44, -4.43, 8.31], [-2.87, -4.42, 10.0], [-1.44, -5.9, 10.86], [-2.87, -2.95, 12.56], [-1.44, -4.42, 13.41], [-2.87, -4.42, 15.12], [-1.44, -5.9, 15.97], [-2.88, -5.9, 17.73], [-1.45, -4.43, 18.32], [2.87, -8.85, 7.47], [-1.44, -1.48, 8.31], [2.87, -10.32, 10.0], [-1.44, -2.95, 10.86], [2.87, -8.84, 12.56], [-1.44, -1.47, 13.41], [2.88, -10.32, 15.12], [-1.44, -2.95, 15.97], [-2.88, -2.95, 17.72], [-1.43, -1.48, 18.36], [-0.0, -8.85, 7.47], [1.43, -10.32, 8.31], [-0.0, -10.32, 10.0], [1.43, -11.79, 10.86], [-0.0, -8.84, 12.56], [1.44, -10.32, 13.41], [0.0, -10.32, 15.12], [1.43, -11.79, 15.97], [-0.0, -11.79, 17.75], [1.43, -10.32, 18.33], [-0.0, -5.9, 7.47], [1.43, -7.37, 8.31], [-0.0, -7.37, 10.0], [1.43, -8.85, 10.86], [-0.0, -5.9, 12.56], [1.44, -7.37, 13.41], [0.0, -7.37, 15.12], [1.44, -8.85, 15.97], [-0.0, -8.84, 17.72], [1.44, -7.38, 18.32], [-0.0, -2.95, 7.47], [1.43, -4.43, 8.31], [-0.0, -4.42, 10.0], [1.43, -5.9, 10.86], [-0.0, -2.95, 12.56], [1.44, -4.42, 13.41], [0.0, -4.42, 15.12], [1.44, -5.89, 15.97], [-0.0, -5.9, 17.73], [1.43, -4.42, 18.37], [-0.0, -0.0, 7.47], [-7.18, -7.37, 8.31], [-0.0, -1.48, 10.0], [1.43, -2.95, 10.86], [-0.0, -0.0, 12.56], [-7.18, -7.37, 13.41], [0.0, -1.47, 15.12], [1.43, -2.95, 15.97], [-0.0, -2.95, 17.73], [-7.19, -7.36, 18.31], [-2.87, -11.79, 7.47], [-1.44, -13.27, 8.31], [-2.87, -13.27, 10.0], [-7.18, -5.9, 10.86], [-2.87, -11.79, 12.56], [-1.44, -13.27, 13.41], [-2.87, -13.27, 15.12], [-7.19, -5.89, 15.97], [5.74, -8.84, 17.73], [-1.44, -13.28, 18.35], [2.87, -5.9, 7.47], [4.31, -7.37, 8.31], [2.87, -7.37, 10.0], [4.31, -8.85, 10.86], [2.87, -5.9, 12.56], [4.31, -7.37, 13.41], [2.87, -7.37, 15.12], [4.31, -8.84, 15.98], [2.87, -8.85, 17.74], [4.29, -7.36, 18.35], [-5.75, -8.85, 7.47], [-4.31, -10.32, 8.31], [2.87, -4.42, 10.0], [-4.31, -11.79, 10.86], [-5.75, -8.84, 12.56], [-4.31, -10.32, 13.41], [-5.74, -10.32, 15.12], [-4.31, -11.79, 15.97], [2.87, -5.89, 17.73], [-4.3, -10.31, 18.31], [-2.49, -11.16, 35.73], [-2.96, -13.62, 34.75], [-1.53, -12.64, 32.58], [-3.92, -12.15, 32.58], [-2.48, -11.17, 30.41], [-2.96, -13.62, 29.5], [-2.49, -11.16, 27.48], [-2.96, -13.62, 26.57], [-1.53, -12.64, 24.4], [-3.92, -12.15, 24.4], [-2.48, -11.17, 22.23], [-2.96, -13.63, 21.26], [3.26, -7.23, 35.73], [2.78, -9.69, 34.75], [4.22, -8.71, 32.58], [1.82, -8.22, 32.58], [3.26, -7.24, 30.41], [2.78, -9.69, 29.5], [3.26, -7.23, 27.48], [2.78, -9.69, 26.57], [4.22, -8.71, 24.4], [1.82, -8.22, 24.4], [3.26, -7.23, 22.23], [2.77, -9.66, 21.24], [0.39, -9.2, 35.73], [-0.09, -11.65, 34.75], [1.35, -10.68, 32.58], [-1.05, -10.18, 32.58], [0.39, -9.2, 30.41], [-0.09, -11.66, 29.5], [0.39, -9.2, 27.48], [-0.09, -11.66, 26.57], [1.34, -10.67, 24.4], [-1.05, -10.18, 24.4], [0.38, -9.2, 22.23], [-0.09, -11.66, 21.21], [-4.4, -8.21, 35.73], [-4.88, -10.67, 34.75], [-3.44, -9.69, 32.58], [-5.84, -9.2, 32.58], [-4.4, -8.22, 30.41], [-4.88, -10.68, 29.5], [-4.4, -8.22, 27.48], [-4.88, -10.67, 26.57], [-3.44, -9.69, 24.4], [-5.84, -9.2, 24.41], [-4.4, -8.22, 22.23], [-4.89, -10.69, 21.28], [1.34, -4.28, 35.73], [0.87, -6.74, 34.75], [2.3, -5.76, 32.58], [-0.09, -5.27, 32.58], [1.35, -4.29, 30.41], [0.87, -6.74, 29.5], [1.34, -4.29, 27.48], [0.87, -6.74, 26.57], [2.3, -5.76, 24.4], [-0.09, -5.27, 24.4], [1.34, -4.28, 22.23], [0.84, -6.73, 21.27], [-1.53, -6.25, 35.73], [-2.01, -8.7, 34.75], [-0.57, -7.73, 32.58], [-2.96, -7.23, 32.58], [-1.53, -6.25, 30.41], [-2.01, -8.71, 29.5], [-1.53, -6.25, 27.48], [-2.01, -8.71, 26.57], [-0.57, -7.73, 24.4], [-2.97, -7.23, 24.4], [-1.53, -6.25, 22.23], [-2.02, -8.72, 21.24], [-6.32, -5.27, 35.73], [-6.79, -7.72, 34.75], [-5.36, -6.74, 32.58], [-7.75, -6.25, 32.58], [-6.31, -5.27, 30.41], [-6.79, -7.73, 29.5], [-6.32, -5.27, 27.48], [-6.79, -7.72, 26.57], [-5.36, -6.74, 24.4], [-7.75, -6.25, 24.4], [-6.31, -5.27, 22.23], [-6.78, -7.73, 21.29], [-0.57, -1.33, 35.73], [-1.05, -3.79, 34.75], [0.39, -2.81, 32.58], [-2.01, -2.32, 32.58], [-0.57, -1.34, 30.41], [-1.05, -3.8, 29.5], [-0.57, -1.34, 27.48], [-1.05, -3.79, 26.57], [0.39, -2.81, 24.4], [-2.01, -2.32, 24.4], [-0.57, -1.33, 22.23], [-1.05, -3.77, 21.28], [-3.44, -3.3, 35.73], [-3.92, -5.76, 34.75], [-2.49, -4.78, 32.58], [-4.88, -4.29, 32.58], [-3.44, -3.31, 30.41], [-3.92, -5.76, 29.5], [-3.44, -3.3, 27.48], [-3.92, -5.76, 26.57], [-2.49, -4.77, 24.4], [-4.88, -4.28, 24.4], [-3.45, -3.29, 22.23], [-3.91, -5.76, 21.25]], "relaxed_positions_A": [[-5.75, -5.9, 7.47], [-4.31, -7.37, 8.31], [-5.75, -7.37, 10.0], [-4.31, -8.85, 10.86], [-5.75, -5.9, 12.56], [-4.31, -7.37, 13.41], [-5.75, -7.37, 15.12], [-4.31, -8.84, 15.97], [-5.74, -8.84, 17.72], [-4.32, -7.39, 18.34], [-0.0, -11.79, 7.47], [-4.31, -4.43, 8.31], [-5.75, -4.42, 10.0], [-4.31, -5.9, 10.86], [0.0, -11.79, 12.56], [-4.31, -4.42, 13.41], [-5.75, -4.42, 15.12], [-4.31, -5.9, 15.97], [-5.75, -5.89, 17.72], [-4.3, -4.41, 18.32], [-2.87, -8.85, 7.47], [-1.44, -10.32, 8.31], [-2.87, -10.32, 10.0], [-1.44, -11.79, 10.86], [-2.87, -8.84, 12.56], [-1.44, -10.32, 13.41], [-2.87, -10.32, 15.12], [-1.44, -11.79, 15.97], [-2.87, -11.79, 17.72], [-1.45, -10.32, 18.33], [-2.87, -5.9, 7.47], [-1.44, -7.37, 8.31], [-2.87, -7.37, 10.0], [-1.44, -8.85, 10.86], [-2.87, -5.9, 12.56], [-1.44, -7.37, 13.41], [-2.87, -7.37, 15.12], [-1.44, -8.84, 15.97], [-2.87, -8.84, 17.73], [-1.43, -7.35, 18.33], [-2.87, -2.95, 7.47], [-1.44, -4.43, 8.31], [-2.87, -4.42, 10.0], [-1.44, -5.9, 10.86], [-2.87, -2.95, 12.56], [-1.44, -4.42, 13.41], [-2.87, -4.42, 15.12], [-1.44, -5.9, 15.97], [-2.87, -5.89, 17.73], [-1.45, -4.43, 18.3], [2.87, -8.85, 7.47], [-1.44, -1.48, 8.31], [2.87, -10.32, 10.0], [-1.44, -2.95, 10.86], [2.87, -8.84, 12.56], [-1.44, -1.47, 13.41], [2.87, -10.32, 15.12], [-1.44, -2.95, 15.97], [-2.87, -2.95, 17.72], [-1.42, -1.48, 18.34], [-0.0, -8.85, 7.47], [1.43, -10.32, 8.31], [-0.0, -10.32, 10.0], [1.43, -11.79, 10.86], [0.0, -8.84, 12.56], [1.44, -10.32, 13.41], [-0.0, -10.32, 15.12], [1.44, -11.79, 15.97], [0.0, -11.79, 17.74], [1.43, -10.31, 18.32], [-0.0, -5.9, 7.47], [1.43, -7.37, 8.31], [-0.0, -7.37, 10.0], [1.43, -8.85, 10.86], [0.0, -5.9, 12.56], [1.44, -7.37, 13.41], [0.0, -7.37, 15.12], [1.44, -8.85, 15.96], [0.0, -8.84, 17.71], [1.44, -7.38, 18.3], [-0.0, -2.95, 7.47], [1.43, -4.43, 8.31], [-0.0, -4.42, 10.0], [1.43, -5.9, 10.86], [0.0, -2.95, 12.56], [1.44, -4.42, 13.41], [-0.0, -4.42, 15.12], [1.44, -5.89, 15.97], [-0.0, -5.9, 17.72], [1.44, -4.42, 18.36], [-0.0, -0.0, 7.47], [-7.18, -7.37, 8.31], [-0.0, -1.48, 10.0], [1.43, -2.95, 10.86], [0.0, 0.0, 12.56], [-7.18, -7.37, 13.41], [-0.0, -1.47, 15.12], [1.44, -2.95, 15.97], [-0.0, -2.95, 17.72], [-7.19, -7.36, 18.29], [-2.87, -11.79, 7.47], [-1.44, -13.27, 8.31], [-2.87, -13.27, 10.0], [-7.18, -5.9, 10.86], [-2.87, -11.79, 12.56], [-1.44, -13.27, 13.41], [-2.87, -13.27, 15.12], [-7.18, -5.89, 15.96], [5.75, -8.85, 17.73], [-1.43, -13.28, 18.33], [2.87, -5.9, 7.47], [4.31, -7.37, 8.31], [2.87, -7.37, 10.0], [4.31, -8.85, 10.86], [2.87, -5.9, 12.56], [4.31, -7.37, 13.41], [2.87, -7.37, 15.12], [4.31, -8.84, 15.97], [2.87, -8.84, 17.73], [4.29, -7.36, 18.33], [-5.75, -8.85, 7.47], [-4.31, -10.32, 8.31], [2.87, -4.42, 10.0], [-4.31, -11.79, 10.86], [-5.75, -8.84, 12.56], [-4.31, -10.32, 13.41], [-5.75, -10.32, 15.12], [-4.31, -11.79, 15.96], [2.87, -5.9, 17.72], [-4.3, -10.31, 18.3], [-2.49, -11.16, 35.8], [-2.96, -13.62, 34.82], [-1.53, -12.64, 32.65], [-3.92, -12.15, 32.66], [-2.49, -11.17, 30.48], [-2.96, -13.62, 29.57], [-2.49, -11.16, 27.56], [-2.97, -13.62, 26.65], [-1.53, -12.64, 24.45], [-3.92, -12.15, 24.46], [-2.48, -11.17, 22.27], [-2.96, -13.63, 21.32], [3.26, -7.23, 35.8], [2.78, -9.69, 34.82], [4.22, -8.71, 32.65], [1.82, -8.22, 32.66], [3.26, -7.24, 30.48], [2.78, -9.69, 29.57], [3.26, -7.23, 27.56], [2.78, -9.69, 26.65], [4.22, -8.71, 24.46], [1.82, -8.22, 24.46], [3.26, -7.23, 22.27], [2.78, -9.67, 21.31], [0.39, -9.2, 35.8], [-0.09, -11.65, 34.82], [1.34, -10.67, 32.65], [-1.05, -10.18, 32.66], [0.39, -9.2, 30.48], [-0.09, -11.66, 29.57], [0.39, -9.2, 27.56], [-0.09, -11.65, 26.65], [1.34, -10.67, 24.45], [-1.05, -10.18, 24.46], [0.38, -9.2, 22.27], [-0.09, -11.66, 21.28], [-4.4, -8.21, 35.8], [-4.88, -10.67, 34.82], [-3.44, -9.69, 32.65], [-5.84, -9.2, 32.66], [-4.4, -8.22, 30.48], [-4.88, -10.67, 29.57], [-4.4, -8.21, 27.56], [-4.88, -10.67, 26.65], [-3.44, -9.69, 24.45], [-5.84, -9.2, 24.46], [-4.4, -8.22, 22.27], [-4.89, -10.69, 21.34], [1.34, -4.28, 35.8], [0.87, -6.74, 34.82], [2.3, -5.76, 32.65], [-0.09, -5.27, 32.66], [1.35, -4.29, 30.48], [0.87, -6.74, 29.57], [1.34, -4.28, 27.56], [0.86, -6.74, 26.65], [2.3, -5.76, 24.46], [-0.09, -5.27, 24.46], [1.34, -4.28, 22.27], [0.85, -6.73, 21.33], [-1.53, -6.25, 35.8], [-2.01, -8.7, 34.82], [-0.57, -7.73, 32.65], [-2.96, -7.23, 32.66], [-1.53, -6.25, 30.48], [-2.01, -8.71, 29.57], [-1.53, -6.25, 27.56], [-2.01, -8.71, 26.65], [-0.57, -7.72, 24.45], [-2.97, -7.23, 24.46], [-1.53, -6.25, 22.28], [-2.02, -8.72, 21.31], [-6.32, -5.26, 35.8], [-6.79, -7.72, 34.82], [-5.36, -6.74, 32.65], [-7.75, -6.25, 32.66], [-6.32, -5.27, 30.48], [-6.79, -7.73, 29.57], [-6.32, -5.27, 27.56], [-6.8, -7.72, 26.65], [-5.36, -6.74, 24.45], [-7.75, -6.25, 24.46], [-6.31, -5.27, 22.27], [-6.78, -7.73, 21.34], [-0.57, -1.33, 35.8], [-1.05, -3.79, 34.82], [0.39, -2.81, 32.65], [-2.01, -2.32, 32.66], [-0.57, -1.34, 30.48], [-1.05, -3.8, 29.57], [-0.57, -1.34, 27.56], [-1.05, -3.79, 26.65], [0.39, -2.81, 24.46], [-2.01, -2.32, 24.46], [-0.57, -1.33, 22.27], [-1.05, -3.77, 21.34], [-3.44, -3.3, 35.8], [-3.92, -5.76, 34.82], [-2.49, -4.78, 32.65], [-4.88, -4.28, 32.66], [-3.44, -3.31, 30.48], [-3.92, -5.76, 29.57], [-3.44, -3.3, 27.56], [-3.92, -5.76, 26.65], [-2.49, -4.77, 24.45], [-4.88, -4.28, 24.46], [-3.44, -3.3, 22.27], [-3.91, -5.76, 21.31]], "largest_force_eV_per_A": 0.022}, "notes_on_the_results": {"warnings": ["ZrSiS has few states at its Fermi level, which its faces, strain or doping can therefore move, and it's calculated without spin–orbit coupling."]}, "run_times": ["structure search with the learned potential PET-MAD and D3 (238 atoms): 326 s on 16 vCPUs (AMD EPYC).", "r²SCAN+rVV10 relaxation of a slab in our DFT code, 3 runs (108 to 238 atoms): 73 to 640 s each on 16 vCPUs (AMD EPYC, Intel Xeon).", "r²SCAN+rVV10 single point of a slab in our DFT code (238 atoms): 644 s on 60 vCPUs (Intel Xeon).", "r²SCAN+rVV10 single point of a slab in our DFT code, 2 runs (108 to 130 atoms): 150 to 184 s each on 16 vCPUs (AMD EPYC, Intel Xeon)."]}